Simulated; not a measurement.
{"material": "amorphous SiO₂/largely crystalline HfO₂ with an oxide layer of 75% Ga and 25% Sn", "family": "dipole layers between amorphous silica and largely crystalline hafnia", "design": {"dopant": "Ga", "codopant": "Sn", "share": 25}, "added_cations_1e14_per_cm2": {"Ga": 5.44, "Sn": 1.81}, "method": "Learned potentials made this structure. NEP89 quenched the two films, and PET-MAD relaxed them, and then, with every mass set to 25 u, melted the middle of the stack at 5000 K, held it at 3200 K for 4.5 ps, cooled it to 1400 K in 9 ps and then to 100 K, and relaxed it. r²SCAN at 500 eV (PAW, Γ point, dipole correction) then relaxed it for up to 12 steps, towards 0.12 eV/Å. Atoms tagged 0 stayed where the potentials put them, and those tagged 2 moved as one body. The undoped stacks' and crystalline oxides' values were calculated beforehand in the DFT code, with the same PAW files. A threshold shift is the vacuum step of a blank, which is the same stack with a layer of HfO₂, less this stack's.", "check_against_measurements": "This method missed its check: for six elements, differences between mean shifts were 0.32 V off, where 0.25 was allowed and predicting no change gives 0.44. That supports a large change's direction, and not its size. The other quantities are unchecked. No measured shift was compared for Ga. No measured shift was compared for Sn.", "limits": "There is no silicon channel, gate metal or fixed charge, and the layer was put at the interface by hand. The potentials have no explicit long-range electrostatics. PET-MAD's energies favour large dipoles more than r²SCAN's do, so it probably exaggerates differences between layers. The slab's free faces can set its gap. The melt's height is fixed by an assumed volume for each oxide, which the added thickness mostly repeats.", "note": "This is one small glass. Its step scatters from glass to glass by 0.6 to 1.2 V, depending on the layer, so only the mean of many is a prediction. A state's shares are as the DFT code divides it among the atoms, and another division would give other shares.", "zero_of_the_shifts": "The blank only adds HfO₂ to HfO₂, which should shift nothing, yet its vacuum step lies 0.26 ± 0.05 V from that of the stack with no layer, for an unknown cause. So the zero of these shifts is unsure by about that much, and those from the blank were mostly more negative than the measured ones.", "threshold_shift_of_all_cells_V": {"mean": 0.078, "standard_error": 0.067, "cells": 119, "mean_from_the_stack_with_no_layer": 0.344}, "r2SCAN": {"vacuum_step_hafnia_less_silica_eV": -0.913, "slab_gap_eV": 1.822, "highest_filled_state_shares": {"O": 0.96, "Si": 0.0, "Hf": 0.03, "Sn": 0.0, "Ga": 0.01}, "lowest_empty_state_shares": {"O": 0.51, "Si": 0.02, "Hf": 0.02, "Sn": 0.42, "Ga": 0.02}, "threshold_shift_V": -0.909, "largest_force_left_eV_per_angstrom": 0.754, "dopants": {"Ga": {"effective_coordination_number": 3.88, "oxygen_bond_angstrom": 1.86, "share_of_its_oxygens_on_Si": 0.35, "share_of_its_oxygens_on_Hf": 0.65}, "Sn": {"effective_coordination_number": 4.71, "oxygen_bond_angstrom": 2.01, "share_of_its_oxygens_on_Si": 0.4, "share_of_its_oxygens_on_Hf": 0.5}}, "Si_O_Si_bridges": 40, "oxygens_on_one_Si": 16, "O_O_bonds": 0}, "structure_from_the_learned_potentials": {"cell_angstrom": [10.5, 10.5, 29.0], "elements": "O O Si O O O O O O Si Si Si Si O O Si O Si O O O Si Si O O Si O O Si O O O O Si O Si Si O O Si O O O O O O O O Si O O O Si O O O O Si Si Si Si O Si Si O O O O O Si O O Hf O O Hf O Hf Hf O O O Hf Hf O O Hf O Hf O Hf O O O Hf O Hf O O O O O Hf O O O O O O O O O O O O O O O O Hf O O Hf Hf O O O Hf O O Hf Hf O O O Hf O O Hf Hf O Hf Hf Hf Sn Ga Ga O O O O O Ga O O O O O O Ga Sn O O Ga Ga", "tags": "110010010100100011101110111010101001111001101001011001010110000100111010212121212121211122222212111112212222111211112111111211222211222212212122111111111111111111111", "positions_angstrom": [[3.658, 4.147, 12.606], [4.484, 8.424, 10.004], [0.344, 5.976, 6.286], [9.718, 9.804, 5.474], [5.099, 2.509, 10.535], [4.152, 6.838, 7.973], [7.251, 0.693, 5.359], [5.73, 6.123, 10.402], [0.529, 8.757, 7.593], [7.005, 0.128, 11.404], [0.458, 9.596, 8.965], [3.5, 6.407, 6.546], [2.852, 4.986, 11.454], [6.832, 5.11, 6.836], [0.654, 3.058, 8.017], [5.507, 4.121, 6.704], [6.832, 10.304, 9.828], [9.663, 9.236, 11.56], [7.976, 5.903, 9.108], [6.113, 8.684, 7.978], [5.433, 7.68, 12.46], [4.141, 3.116, 9.36], [7.266, 5.634, 10.537], [4.323, 5.068, 6.089], [0.791, 1.514, 17.482], [1.567, 0.338, 11.236], [6.169, 3.523, 12.815], [5.189, 3.599, 8.212], [1.441, 1.973, 8.948], [5.562, 2.706, 5.832], [7.305, 4.022, 10.554], [8.28, 10.356, 7.562], [8.589, 1.478, 17.634], [6.818, 10.139, 8.245], [4.544, 0.043, 5.442], [4.832, 3.821, 13.667], [6.474, 2.916, 11.349], [5.745, 10.486, 12.378], [9.73, 9.086, 9.907], [5.759, 1.071, 5.996], [3.595, 9.379, 7.593], [10.051, 7.951, 12.435], [3.206, 4.273, 10.02], [9.48, 6.137, 7.215], [7.472, 1.667, 11.464], [8.721, 3.647, 7.566], [3.735, 7.748, 5.584], [1.718, 9.644, 10.081], [0.486, 8.895, 5.959], [1.406, 1.851, 10.573], [0.161, 10.452, 11.973], [1.92, 6.02, 6.763], [4.563, 8.34, 8.397], [1.248, 2.649, 13.72], [1.916, 9.595, 5.514], [3.051, 2.104, 8.638], [0.292, 7.362, 5.389], [4.763, 7.232, 11.095], [1.878, 9.17, 20.012], [8.717, 0.44, 6.09], [3.476, 9.358, 5.964], [0.119, 4.393, 5.807], [10.071, 3.192, 6.801], [9.81, 1.79, 16.596], [9.642, 1.796, 6.089], [0.574, 0.648, 8.589], [1.345, 5.003, 11.95], [2.761, 0.392, 12.307], [9.513, 0.636, 15.488], [8.234, 5.179, 7.703], [8.149, 9.63, 11.966], [5.866, 0.78, 7.592], [6.592, 5.877, 22.115], [5.538, 7.038, 16.879], [4.844, 6.991, 21.824], [5.322, 9.009, 16.437], [6.591, 4.504, 23.587], [4.738, 3.68, 19.631], [1.345, 3.214, 23.215], [6.639, 0.545, 20.031], [3.094, 4.504, 23.586], [9.59, 3.366, 19.447], [8.344, 8.464, 23.21], [4.612, 6.747, 18.8], [1.346, 9.719, 21.628], [1.436, 9.189, 16.416], [8.239, 4.969, 19.44], [2.886, 6.4, 17.638], [3.092, 5.877, 22.112], [3.093, 9.754, 23.587], [10.094, 0.631, 22.111], [10.093, 4.507, 23.587], [3.094, 2.064, 23.641], [6.594, 7.313, 23.64], [1.051, 2.605, 19.398], [1.345, 4.468, 21.631], [9.707, 5.303, 15.995], [10.031, 5.94, 20.042], [4.981, 4.984, 14.747], [6.384, 3.231, 16.24], [5.073, 4.85, 18.062], [8.342, 4.469, 21.632], [8.344, 3.213, 23.214], [2.799, 0.044, 19.893], [10.094, 2.065, 23.639], [3.093, 7.313, 23.637], [4.844, 1.742, 21.824], [10.094, 7.316, 23.639], [0.686, 8.624, 19.085], [9.818, 5.01, 13.901], [2.89, 7.912, 19.926], [8.342, 9.718, 21.627], [10.179, 0.997, 20.055], [9.825, 3.319, 16.182], [5.032, 1.96, 18.542], [3.269, 3.096, 16.744], [8.343, 6.993, 21.823], [2.413, 0.461, 14.934], [7.79, 5.878, 14.997], [4.918, 2.039, 16.463], [1.368, 4.353, 18.422], [9.832, 7.409, 15.262], [8.286, 1.749, 19.524], [6.593, 0.628, 22.114], [3.34, 5.51, 20.008], [5.187, 8.786, 18.576], [10.093, 9.757, 23.58], [1.345, 8.464, 23.211], [4.843, 9.715, 21.63], [1.345, 1.745, 21.824], [10.252, 8.33, 17.009], [1.405, 6.298, 19.167], [4.844, 4.466, 21.629], [6.594, 2.063, 23.64], [6.594, 9.754, 23.586], [4.844, 8.461, 23.213], [6.249, 0.347, 16.562], [8.343, 1.744, 21.823], [3.093, 0.628, 22.115], [6.336, 5.229, 16.234], [1.343, 6.993, 21.822], [4.805, 0.094, 19.257], [10.093, 5.879, 22.115], [4.844, 3.212, 23.213], [2.12, 8.993, 14.24], [1.022, 4.396, 13.653], [2.434, 4.701, 16.822], [6.876, 9.03, 14.94], [6.482, 6.011, 19.968], [6.949, 3.331, 19.685], [4.374, 2.363, 14.322], [0.104, 6.452, 17.548], [2.098, 0.388, 16.709], [8.507, 9.108, 17.286], [2.96, 2.734, 19.942], [4.234, 8.959, 14.781], [3.347, 6.518, 11.375], [7.959, 6.318, 11.787], [1.341, 5.131, 15.423], [2.725, 1.703, 13.638], [8.904, 6.705, 13.464], [8.121, 5.246, 17.48], [3.852, 0.075, 17.266], [7.948, 10.287, 16.008], [5.646, 9.098, 13.516]]}, "structure_after_r2SCAN": {"cell_angstrom": [10.5, 10.5, 29.0], "elements": "O O Si O O O O O O Si Si Si Si O O Si O Si O O O Si Si O O Si O O Si O O O O Si O Si Si O O Si O O O O O O O O Si O O O Si O O O O Si Si Si Si O Si Si O O O O O Si O O Hf O O Hf O Hf Hf O O O Hf Hf O O Hf O Hf O Hf O O O Hf O Hf O O O O O Hf O O O O O O O O O O O O O O O O Hf O O Hf Hf O O O Hf O O Hf Hf O O O Hf O O Hf Hf O Hf Hf Hf Sn Ga Ga O O O O O Ga O O O O O O Ga Sn O O Ga Ga", "tags": "110010010100100011101110111010101001111001101001011001010110000100111010212121212121211122222212111112212222111211112111111211222211222212212122111111111111111111111", "positions_angstrom": [[3.36, 4.053, 12.43], [4.441, 8.4, 10.004], [0.344, 5.976, 6.286], [9.718, 9.804, 5.474], [4.987, 2.524, 10.519], [4.152, 6.838, 7.973], [7.251, 0.693, 5.359], [5.513, 5.966, 10.271], [0.529, 8.757, 7.593], [6.966, 0.1, 11.424], [0.458, 9.596, 8.965], [3.5, 6.407, 6.546], [2.555, 4.922, 11.273], [6.832, 5.11, 6.836], [0.654, 3.058, 8.017], [5.507, 4.121, 6.704], [6.906, 10.32, 9.833], [9.639, 9.104, 11.62], [7.907, 5.918, 9.082], [6.113, 8.684, 7.978], [5.114, 7.416, 12.419], [4.082, 3.104, 9.291], [7.086, 5.607, 10.429], [4.323, 5.068, 6.089], [0.073, 1.406, 17.304], [1.64, 0.241, 11.188], [5.979, 3.74, 12.697], [5.189, 3.599, 8.212], [1.444, 1.961, 8.923], [5.562, 2.706, 5.832], [7.246, 4.002, 10.514], [8.28, 10.356, 7.562], [7.879, 1.279, 17.427], [6.818, 10.139, 8.245], [4.544, 0.043, 5.442], [4.598, 3.923, 13.494], [6.353, 2.954, 11.329], [5.632, 10.274, 12.238], [9.754, 9.186, 9.982], [5.759, 1.071, 5.996], [3.595, 9.379, 7.593], [9.921, 7.736, 12.376], [2.994, 4.181, 9.872], [9.48, 6.137, 7.215], [7.271, 1.676, 11.613], [8.721, 3.647, 7.566], [3.735, 7.748, 5.584], [1.75, 9.587, 10.043], [0.486, 8.895, 5.959], [1.408, 1.736, 10.578], [0.446, 10.061, 12.255], [1.92, 6.02, 6.763], [4.563, 8.34, 8.397], [0.891, 2.539, 13.316], [1.916, 9.595, 5.514], [3.046, 2.017, 8.6], [0.292, 7.362, 5.389], [4.552, 7.077, 10.971], [1.196, 9.084, 19.743], [8.717, 0.44, 6.09], [3.476, 9.358, 5.964], [0.119, 4.393, 5.807], [10.071, 3.192, 6.801], [9.104, 1.662, 16.414], [9.642, 1.796, 6.089], [0.574, 0.648, 8.589], [1.047, 4.936, 11.756], [2.764, 0.308, 12.349], [8.787, 0.552, 15.255], [8.234, 5.179, 7.703], [8.222, 9.748, 12.036], [5.866, 0.78, 7.592], [5.908, 5.657, 21.891], [4.883, 6.943, 16.687], [4.159, 6.771, 21.6], [4.52, 8.872, 16.257], [5.906, 4.284, 23.363], [4.105, 3.541, 19.414], [0.66, 2.994, 22.991], [5.981, 0.369, 19.798], [2.41, 4.285, 23.362], [8.899, 3.217, 19.223], [7.659, 8.244, 22.987], [3.953, 6.587, 18.613], [0.661, 9.499, 21.404], [0.758, 9.481, 15.657], [7.589, 4.816, 19.258], [2.266, 6.201, 17.401], [2.408, 5.657, 21.889], [2.408, 9.534, 23.363], [9.409, 0.411, 21.887], [9.409, 4.287, 23.364], [2.409, 1.844, 23.418], [5.909, 7.094, 23.416], [0.361, 2.479, 19.348], [0.66, 4.248, 21.407], [9.21, 5.168, 15.843], [9.391, 5.775, 19.797], [4.535, 5.079, 14.568], [5.898, 3.221, 16.071], [4.338, 4.655, 17.763], [7.657, 4.249, 21.408], [7.659, 2.993, 22.991], [2.169, -0.09, 19.742], [9.409, 1.845, 23.415], [2.408, 7.093, 23.414], [4.159, 1.522, 21.601], [9.409, 7.096, 23.415], [0.093, 8.868, 18.61], [9.331, 4.852, 13.675], [2.101, 7.749, 19.64], [7.657, 9.498, 21.403], [9.51, 0.86, 19.843], [9.151, 3.186, 15.989], [4.385, 1.812, 18.308], [2.556, 2.705, 16.468], [7.658, 6.773, 21.6], [2.298, 0.813, 14.797], [7.345, 5.783, 14.845], [4.503, 1.983, 16.296], [0.7, 4.162, 18.184], [9.41, 7.297, 15.012], [7.607, 1.592, 19.34], [5.908, 0.408, 21.89], [2.683, 5.342, 19.78], [4.51, 8.635, 18.378], [9.408, 9.537, 23.357], [0.66, 8.244, 22.987], [4.158, 9.495, 21.406], [0.66, 1.525, 21.6], [9.803, 8.351, 16.692], [0.758, 6.071, 18.924], [4.16, 4.246, 21.405], [5.91, 1.844, 23.417], [5.909, 9.535, 23.362], [4.159, 8.241, 22.989], [5.539, 0.196, 16.391], [7.658, 1.524, 21.599], [2.408, 0.408, 21.891], [5.864, 5.231, 16.099], [0.658, 6.774, 21.598], [4.141, -0.054, 19.068], [9.408, 5.659, 21.891], [4.16, 2.992, 22.989], [1.741, 9.651, 13.946], [0.531, 4.284, 13.404], [1.885, 4.448, 16.679], [6.148, 8.859, 14.89], [5.732, 5.793, 19.701], [6.276, 3.169, 19.448], [4.203, 2.435, 14.116], [-0.43, 6.455, 17.299], [1.639, 0.821, 16.518], [8.01, 8.911, 17.014], [2.314, 2.576, 19.673], [3.499, 8.84, 14.384], [3.076, 6.442, 11.125], [7.645, 6.486, 11.627], [0.825, 4.86, 15.233], [2.541, 2.045, 13.426], [8.519, 6.612, 13.348], [7.603, 5.17, 17.315], [3.103, -0.169, 17.127], [7.286, 10.143, 15.904], [5.178, 8.927, 13.326]]}, "run_times": ["melt and quench of 2 cells with the learned potential PET-MAD, 64 runs (165 atoms): 4,170 to 7,216 s each on 4 vCPUs (AMD EPYC).", "r²SCAN relaxation, 128 runs (165 atoms): 129 to 1,462 s each on 16 vCPUs (AMD EPYC, Intel Xeon).", "HSE06 single point, 4 runs (165 atoms): 573 to 1,313 s each on 16 vCPUs (AMD EPYC, Intel Xeon)."]}